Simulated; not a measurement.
{"formula": "RbK2VBr6", "space_group": "R3", "property": "refractive index and optical absorption", "method": {"name": "r²SCAN+U+rVV10 by independent particles, moved to HSE06's gap, without excitons, local fields, phonons or spin–orbit coupling", "program": "dft", "known_error": "We have no test on magnets, and in our tests on 54 other crystals with direct gaps over 1.2 eV, it missed the refractive index measured below the gap by 3% on average."}, "notes": ["In a magnet one shift for all transitions is crude, and those within an ion's own shell, which colour many such crystals, are missing.", "The onsets share the error of HSE06's gap. In our tests on 44 magnetic insulators of 3d metals, HSE06 missed the measured gap, mostly an edge of absorption, by 0.7 eV on average, and was usually too wide.", "Coordinates of k are in the reciprocal axes of the conventional cell.", "The remaining notes are on the crystal's structure and ground state.", "In our tests on five chlorides and bromides, the gap in r²SCAN with a U was up to 1.5 eV too narrow.", "r²SCAN+U+rVV10 can choose the wrong magnetic order, or give one to a crystal that really has none."], "caution": "The crystal's structure or ground state is in some doubt; see the notes after the results.", "values": {"refractive_index_at_long_wavelengths": 1.72, "electronic_permittivity": 2.97, "refractive_index_at_589_nm": 1.77, "birefringence_at_long_wavelengths": 0.007, "birefringence_at_589_nm": 0.003, "abbe_number": 19, "onset_of_direct_absorption_at_1_per_μm_eV": 2.99, "onset_above_band_gap_eV": 0.08, "onset_of_direct_absorption_at_10_per_μm_eV": 4.79, "direct_absorption_at_589_nm_per_μm": 0, "efficiency_of_an_ideal_solar_cell_0.5_μm_thick_by_direct_absorption_percent": 3.1}, "structure": {"cell": {"a": 7.964, "c": 19.042}, "sites": [["Rb", "3a", 0, 0, 0], ["K", "3a", 0, 0, 0.2175], ["K", "3a", 0, 0, 0.7252], ["V", "3a", 0, 0, 0.5063], ["Br", "9b", 0.0291, 0.7556, 0.5854], ["Br", "9b", 0.0879, 0.3807, 0.0987]], "relaxed_in": "r²SCAN+U+rVV10 (U = 1 eV on V)", "starting_structure": "a calculated one from the Alexandria database"}, "ground_state": {"method": "r²SCAN+U+rVV10", "program": "dft", "energy_above_hull_meV_per_atom": 60, "magnetic_order": "ferromagnetic", "kind_of_order_is_decided_in_this_method": false}, "notes_on_the_results": {"notes": ["Every transition is moved up by 1.34 eV, which makes the least direct gap 2.99 eV, as in HSE06. The band gap in HSE06 is 2.91 eV, and without phonons nothing is absorbed between the two.", "The transition across r²SCAN+U+rVV10's least direct gap, at the zone-boundary point k = (0, 0, 1.5), is forbidden or nearly so: its Kane energy 2|p|²/m is under 0.01 eV. No transition at that point up to 3.0 eV higher has a mean Kane energy of 1 eV.", "The polarisations' onsets lie close together: their spread, from where one reaches 1 per μm to where all do, is 0.01 eV.", "Up to 10 eV, the mean ε₂, smoothed by 0.1 eV, has 5 peaks, of which the lowest in energy and the most prominent are 0.74 at 3.9 eV, 2.1 at 5.1 eV, 3.0 at 6.6 eV and 2.4 at 7.6 eV.", "Sunlight (AM1.5G) offers 2.4 mA/cm² above the band gap of 2.91 eV, of which a film 500 nm thick on a mirror, with no reflection at its front, absorbs 1.3 by direct transitions. With only the radiative loss of a perfect absorber with that gap, a film's efficiency would be 3.1%.", "The remaining notes are on the crystal's structure and ground state.", "The magnetic order is undecided, since the lowest states are too close to rank with confidence. The spins lie 7.8 Å or more apart and hardly couple, so they would be paramagnetic at all but the lowest temperatures.", "The gap depends on the order: in r²SCAN+U+rVV10 and on the same k-points, another state, with opposed spins and no net moment, has a gap that is 0.05 eV wider."]}, "run_times": {"this_property": ["HSE06 single point with band energies (10 atoms, 3×3×3 k-mesh, bands at 4 k-points, spin-polarised): 65 s on 16 vCPUs (Intel Xeon).", "r²SCAN+U+rVV10 single point with independent-particle optics (10 atoms, 128 k-points, 107 bands, k·p interpolation between the k-points, spin-polarised): 50 s on 16 vCPUs (Intel Xeon).", "r²SCAN+U+rVV10 single point with independent-particle optics (10 atoms, 128 k-points, 1 k-point for the optics, 26 empty bands, spin-polarised): 57 s on 16 vCPUs (Intel Xeon).", "Together these used 46 vCPU-minutes."]}}